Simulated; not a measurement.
{"formula": "Bi3In5S12", "space_group": "C2/m", "property": "point defect", "of": {"defect": "S on Bi's site", "site": ["Bi", "4i", 0.3228, 0, 0.7699]}, "method": {"name": "HSE06 supercell at one k-point, with the atoms held where r²SCAN left them after a search in PBEsol, and corrected for its size", "program": "VASP 6.6.1, with our DFT code for the band gap and the permittivities, and pydefect 0.10.1 for the correction"}, "notes": ["Only the nearest neighbours are listed, so longer bonds may be left out.", "The remaining notes are on the crystal's structure and ground state.", "With spin–orbit coupling a gap in r²SCAN is usually too narrow, so it needn't be nearer the real one than the gap without."], "caution": "The crystal's structure or ground state is in some doubt; see the notes after the results.", "values": {"host_band_gap_eV": 2.09, "stable_charges": [1, -1], "transition_levels": [{"charges": "+1/-1", "above_valence_band_eV": 1.3, "below_conduction_band_eV": 0.79}]}, "structure": {"cell": {"a": 33.423, "b": 3.892, "c": 14.464, "beta": 90.36}, "sites": [["Bi", "4i", 0.1344, 0, 0.4855], ["Bi", "4i", 0.3228, 0, 0.7699], ["Bi", "4i", 0.447, 0, 0.2902], ["In", "2a", 0, 0, 0], ["In", "2c", 0, 0, 0.5], ["In", "4i", 0.0698, 0, 0.22], ["In", "4i", 0.2179, 0, 0.9161], ["In", "4i", 0.3264, 0, 0.2799], ["In", "4i", 0.4022, 0, 0.0059], ["S", "4i", 0.0057, 0, 0.3187], ["S", "4i", 0.0621, 0, 0.9013], ["S", "4i", 0.1144, 0, 0.6816], ["S", "4i", 0.1251, 0, 0.1028], ["S", "4i", 0.193, 0, 0.3482], ["S", "4i", 0.2217, 0, 0.7372], ["S", "4i", 0.2277, 0, 0.0902], ["S", "4i", 0.3185, 0, 0.4591], ["S", "4i", 0.3376, 0, 0.1016], ["S", "4i", 0.397, 0, 0.6897], ["S", "4i", 0.4472, 0, 0.4729], ["S", "4i", 0.4661, 0, 0.8947]], "relaxed_in": "r²SCAN", "starting_structure": "a calculated one from the Materials Project"}, "ground_state": {"method": "r²SCAN", "program": "our DFT code", "energy_above_hull_meV_per_atom": 10, "magnetic_order": "none"}, "notes_on_the_results": {"notes": ["Charges from +1 to −1 were calculated, in a supercell of 120 atoms whose images lie 11.7 Å apart. There, at one mean-value k-point, away from Γ, VASP relaxed 13 defect structures with PBEsol, and then, with r²SCAN, the best at each charge that the defect held. A relaxation stops, often at its first step in the second functional, once it is predicted to gain under 4 meV more in the first or 8 meV in the second, and that gain is counted. One that runs out of steps may have up to 50 meV left. The size correction (after Kumagai and Oba) uses a static permittivity of 28 to 62 by axis. Of three sites it is on the one that is lowest at a charge of +1, by 0.42 and 0.45 eV in PBEsol. Its other charges were started only there, and on another site its levels may differ.", "VASP then ran HSE06 on four of the defect's structures and on the perfect cell, with the atoms held. Those are the states that were stable in r²SCAN or might become so, and the hybrid hasn't tested any other charge. The valence-band top is the perfect cell's highest level, moved by r²SCAN's step from its k-point to the true top, and the gap of 2.1 eV is HSE06's by our DFT code. These values leave out spin–orbit coupling, which narrows the ground state's gap by 0.12 eV.", "As the Fermi level rises through the gap, the defect's charge goes from +1 to −1. (+1/−1) lies 1.30 eV above the valence-band top and 0.79 eV below the conduction-band bottom. It takes more than one electron at once (negative U), and there the charge 0 lies 0.17 eV higher.", "Counting from the valence-band top, the study from r²SCAN's energies, in the same gap, has (+1/0) at 1.21 eV; (0/−1) at 1.32 eV. That study's energy at a charge of 0 isn't plain r²SCAN's, whose self-interaction tends to spread a carrier. The trapped electron's energy is taken from its orbital, as calculated in the same structure without that carrier. Not all of that study's levels are settled.", "At a charge of +1, it has 5 S at 2.04 to 3.38 Å, where Bi had 5 S at 2.64 to 3.19 Å, and lies 0.8 Å off the site. At a charge of −1, it has 2 S at 2.07 Å, where Bi had 5 S at 2.64 to 3.19 Å (of which 3 S are now 3.27 to 3.43 Å away), and lies 0.4 Å off the site.", "With self-interaction taken out, the study in r²SCAN traps an electron 0.88 eV from the conduction-band bottom, at a charge of 0. Methods can differ by half an eV or more on such a carrier, even on one structure.", "The remaining notes are on the crystal's structure and ground state.", "The ground state's band edges weren't searched for again with spin–orbit coupling, so its gap with that may be too wide.", "Spin–orbit coupling narrows the gap in r²SCAN little, if at all. In our tests on such compounds of Pb, Bi or Po, that gap was typically 20 to 30% narrower than HSE06's, which may itself be too wide."], "on_the_method": {"known_error": "This sort of defect wasn't checked systematically, but donors' levels deeper than 0.1 eV were 0.3 eV from measured ones on average, and anion vacancies' 0.5 eV."}}, "run_times": {"this_property": ["Our DFT code, r²SCAN single point (40 atoms, 20 k-points): 7 s on 16 vCPUs (AMD EPYC).", "Our DFT code, HSE06 single point with band energies (40 atoms, 10 k-points, bands at 4 k-points): 4.7 min on 32 vCPUs (AMD EPYC).", "Our DFT code, r²SCAN single point with band energies (40 atoms, 40 k-points, bands at 4 k-points): 12 s on 16 vCPUs (AMD EPYC).", "Our DFT code, r²SCAN DFPT Γ-point phonons, permittivity and Born charges with their ground state (40 atoms, 40 k-points, further k-points of its own for the field's response): 10 min on 16 vCPUs (AMD EPYC).", "Our DFT code, r²SCAN DFPT Γ-point phonons with their ground state (40 atoms, 96 k-points): 39 min on 16 vCPUs (AMD EPYC).", "pydefect, finite-size charge corrections, 21 runs: 2 to 6 s each on 4 vCPUs, summing to 56 s.", "Its runs, timed or not, include those on the perfect crystal, and the semilocal search for the defect's structures."]}}